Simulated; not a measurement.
{"formula": "ScZrPdAu", "space_group": "Pmm2", "property": "Mössbauer parameters", "of": {"nucleus": "197Au"}, "method": {"name": "r²SCAN", "program": "dft", "known_error": "Those of linear gold(I) were 11 to 38% too small, and those of square-planar gold(III) up to 1.9 mm/s off, most of all where the measured one is near zero. These runs use the DFT code's usual PAW data, as the ground state did."}, "notes": ["The hyperfine field rests on the calculated magnetic order, leaves out its orbital and dipolar parts, which can be as large, and isn't given as a value. It has hardly been tested at this nucleus, and may be several times off.", "Spin–orbit coupling is left out, which can move the gradients at and beside Au. In our tests it moved some heavy elements' by next to nothing, and Bi's in Bi₂Se₃ by over half.", "The gradients are those of the magnetic state, whose order, uneven filling of the orbitals or slight distortion can give a site a gradient or an asymmetry that the structure's symmetry forbids.", "The line was fitted to shifts from −1.47 to +2.45 mm/s, so one outside that range may be further off.", "The remaining notes are on the crystal's structure and ground state.", "r²SCAN can give a metal moments that are too large, or that the real one lacks, and can choose the wrong order."], "caution": "Some of these results are doubtful; see the notes after them.", "structure": {"cell": {"a": 3.281, "b": 6.533, "c": 7.053}, "sites": [["Sc", "2g", 0, 0.2387, 0], ["Zr", "2g", 0, 0.2708, 0.4837], ["Pd", "1c", 0.5, 0, 0.2624], ["Pd", "1d", 0.5, 0.5, 0.2047], ["Au", "1c", 0.5, 0, 0.7222], ["Au", "1d", 0.5, 0.5, 0.7763]], "relaxed_in": "r²SCAN", "starting_structure": "a calculated one from the Alexandria database"}, "values": {"sites": {"Au1": {"isomer_shift_mm_per_s": null, "quadrupole_splitting_mm_per_s": -0.74, "Vzz_1e21_V_per_m2": -6.86, "asymmetry": 0.29, "Vzz_axis": "along c (towards a neighbouring Pd)", "contact_hyperfine_field_T": null}, "Au2": {"isomer_shift_mm_per_s": null, "quadrupole_splitting_mm_per_s": -2.37, "Vzz_1e21_V_per_m2": -22.3, "asymmetry": 0.01, "Vzz_axis": "along c (towards a neighbouring Pd)", "contact_hyperfine_field_T": null}}}, "ground_state": {"method": "r²SCAN", "program": "dft", "energy_above_hull_meV_per_atom": 54, "magnetic_order": "antiferromagnetic"}, "notes_on_the_results": {"notes": ["The parameters are for atoms at rest. Velocities are for the γ ray of 77.3 keV. The splitting has the sign of eQVzz, for the ground level's tabulated quadrupole moment Q of +547 mb (Stone, IAEA, INDC(NDS)-0833, 2021). A site's number counts its element's sites in the structure's order.", "At Au1 the isomer shift comes out as +5.60 mm/s.", "At Au1, a coarser mesh of k-points changes the quadrupole splitting by 0.11 mm/s.", "At Au1 the calculation gives a contact hyperfine field of zero.", "At Au2 the isomer shift comes out as +5.65 mm/s.", "At Au2 the calculation gives a contact hyperfine field of size 24.6 T.", "By Löwdin's projections in the DFT code, Au1's d orbitals hold 9.58 electrons, and dxy + dx²−y² − (dxz + dyz)/2 − dz² is +0.02, with z along the axis of Vzz; Au2's d orbitals hold 9.56 electrons, and dxy + dx²−y² − (dxz + dyz)/2 − dz² is +0.04, with z along the axis of Vzz. These counts move charge from anions to cations, so they compare only between sites with like neighbours, and to about 0.03 electron. A positive imbalance makes Vzz more positive, but uneven p orbitals, which aren't counted, often outweigh it.", "The isomer shift is against a source in Pt, from the density at the nucleus by a straight line that is fitted to the measured shifts of 12 sites. It misses those by nearly a fifth of their range, so the shift isn't given as a value.", "The remaining notes are on the crystal's structure and ground state.", "The crystal's relaxation began in space group P4mm with 4 atoms in the primitive cell, and didn't keep that symmetry.", "The pattern of the opposed spins is in doubt, since the order that was lowest in rougher runs seems to lack a change of structure by which the ground state gained.", "Against the structure on which the magnetic orders were first compared, the lowest one's relaxation strains the crystal by up to 1.3% and shifts atoms by up to 0.27 Å."]}, "run_times": {"this_property": ["r²SCAN single point with electric field gradients (16 atoms, 600 k-points, spin-polarised): 2.5 min on 16 vCPUs (Intel Xeon).", "r²SCAN single point with electric field gradients on a coarser k-mesh as a check (16 atoms, 288 k-points, spin-polarised): 5.5 min on 16 vCPUs (Intel Xeon).", "r²SCAN single point (16 atoms, 768 k-points, spin-polarised): 2.8 min on 16 vCPUs (AMD EPYC).", "Together these used 2.9 vCPU-hours."]}}